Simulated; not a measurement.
{"formula": "Y2PtAl3", "space_group": "P6_3/mmc", "property": "orbital make-up of the electronic states", "method": {"name": "r²SCAN, with Löwdin's projections of the states", "program": "our DFT code", "known_error": "In our tests on 61 crystals, our DFT code and VASP agreed within 0.05 eV on a centre and 1 point on a share nine times in ten, but another choice of orbitals often changes a share by 10 to 60% of itself, and typically moves a centre by 0.1 eV, or by 0.3 for an early metal's d and 0.7 for a metal's p."}, "notes": ["Our DFT code projects the states on free atoms' orbitals, made orthogonal by Löwdin's method, and our own script averages over energy, so counts and shares are approximate.", "A shell's centre is the mean energy of the middle 80% of its filled states, over all its element's atoms, and its marks are the means around their 10% and 90% points. Its count includes its share of the bonds, so a formally empty shell has one too.", "Energies are from the Fermi level, and states are counted down to −12 eV, or −17 for Y 4d and Al 3p. A shell may have gaps between its marks, so its centre is a mean and needn't be a level. Weight in a distant band can pull a mark far out, and the centre too.", "Densities of states are of both spins, and are converged to about 5%, except beside narrow peaks and in dips. Those at the Fermi level are averaged over about 0.1 eV, so beside a steep edge they take in its tail.", "The rest of the states lies in shells that aren't named, such as most elements' outer s, or in no orbital, as between the atoms. Most metals' empty p shells aren't projected on, so their neighbours' counts and shares take in part of that weight.", "The d shell of Y is wide enough to take in part of the neighbours' states, so its weight in the filled states and at the Fermi level can be too high.", "These states are calculated without spin–orbit coupling, which would split Pt 5d."], "caution": "The crystal's structure or ground state is in some doubt; see the notes after the results.", "structure": {"cell": {"a": 5.531, "c": 8.741}, "sites": [["Y", "4f", "1/3", "2/3", 0.0636], ["Pt", "2a", 0, 0, 0], ["Al", "6h", 0.8338, 0.6676, 0.25]], "relaxed_in": "r²SCAN", "starting_structure": "a calculated one from the Alexandria database"}, "values": {"filled_shells": {"Y 4d": {"electrons_per_atom": 2.1, "centre_eV": -2.26, "lower_mark_eV": -5.8, "upper_mark_eV": -0.2}, "Pt 5d": {"electrons_per_atom": 9.0, "centre_eV": -3.94, "lower_mark_eV": -5.2, "upper_mark_eV": -2.4}, "Al 3p": {"electrons_per_atom": 2.3, "centre_eV": -3.23, "lower_mark_eV": -7.0, "upper_mark_eV": -0.8}}, "states_at_the_fermi_level_per_eV_per_atom": 0.75, "mean_states_per_eV_per_atom_in_ranges_from_the_fermi_level": {"−1.5 to 0 eV": 0.5, "−0.3 to 0 eV": 0.63, "0 to 0.3 eV": 0.83, "0 to 1.5 eV": 0.57}, "shares_at_the_fermi_level_percent": {"Y 4d": 60, "Al 3p": 18, "Pt 5d": 10, "the rest": 13}, "states_at_the_fermi_level_per_eV_per_atom_of_its_element": {"Y 4d": 1.35, "Pt 5d": 0.43, "Al 3p": 0.26}}, "ground_state": {"method": "r²SCAN", "program": "our DFT code", "energy_above_hull_meV_per_atom": 47, "magnetic_order": "none", "kind_of_order_is_decided_in_this_method": false}, "notes_on_the_results": {"notes": ["Within 1.5 eV of the Fermi level the density of states, per eV and atom and averaged over about 0.1 eV, is highest (0.88) at +0.25 eV. It stays above half of that from −0.33 to +1.08 eV. Within 1.5 eV of the Fermi level it is lowest (0.23) at the upper end of that range.", "The remaining notes are on the crystal's structure and ground state.", "The magnetic order is undecided, since the lowest states are too close to rank with confidence."]}, "run_times": {"this_property": ["Our DFT code, r²SCAN single point with density of states (12 atoms, 256 k-points, 1,568-point k-mesh for the density of states): 10 s on 16 vCPUs (AMD EPYC)."]}}